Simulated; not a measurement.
{"formula": "Rb2MoBr5Cl", "space_group": "Fmm2", "property": "orbital make-up of the electronic states", "method": {"name": "r²SCAN+U+rVV10 (U = 2.7 eV on Mo), with Löwdin's projections of the states", "program": "our DFT code", "known_error": "In our tests on eleven compounds of Cr to Ni, VASP's U, which acts on other orbitals than our DFT code's, gave the d states 1 to 9 points more of the valence edge, in one made the lowest empty state another band's, and moved the d states' centre up by up to 0.4 eV and the anion's p down by up to 0.6 in the five where those were compared, while another choice of orbitals often changes a share by 10 to 60% of itself."}, "notes": ["Our DFT code projects the states on free atoms' orbitals, made orthogonal by Löwdin's method, and our own script averages over energy, so counts and shares are approximate.", "A shell's centre is the mean energy of the middle 80% of its filled states, over all its element's atoms, and its marks are the means around their 10% and 90% points. Its count includes its share of the bonds, so a formally empty shell has one too.", "Energies are from the valence-band top, and states are counted down to −17 eV. A shell may have gaps between its marks, so its centre is a mean and needn't be a level. Weight in a distant band can pull a mark far out, and the centre too.", "The U lowers the filled states of the shell that it acts on and raises the empty ones, so these figures depend on its size.", "The shares of the highest filled and the lowest empty state are means over any states that are degenerate with them. Those within 0.3 eV can differ, since a flatter band nearby can outweigh that state.", "The rest of the states lies in shells that aren't named, such as most elements' outer s, or in no orbital, as between the atoms. Most metals' empty p shells aren't projected on, so their neighbours' counts and shares take in part of that weight.", "These states are calculated without spin–orbit coupling, which would split Br 4p and Rb 4p.", "The remaining notes are on the crystal's structure and ground state.", "r²SCAN+U+rVV10 can choose the wrong magnetic order, or give one to a crystal that really has none.", "With a U, an order of the d orbitals can distort a crystal far more than it really does."], "caution": "The crystal's structure or ground state is in some doubt; see the notes after the results.", "values": {"filled_shells": {"Rb 4p": {"electrons_per_atom": 6.0, "centre_eV": -9.28, "lower_mark_eV": -9.3, "upper_mark_eV": -9.2}, "Mo 4d": {"electrons_per_atom": 4.5, "centre_eV": -3.0, "lower_mark_eV": null, "upper_mark_eV": -0.4}, "Br 4p": {"electrons_per_atom": 5.4, "centre_eV": -1.49, "lower_mark_eV": -3.2, "upper_mark_eV": -0.3}, "Cl 3p": {"electrons_per_atom": 5.4, "centre_eV": -2.28, "lower_mark_eV": -3.9, "upper_mark_eV": -0.7}}, "shares_within_0.3_eV_of_the_valence_band_top_percent": {"Br 4p": 79, "Mo 4d": 15, "Cl 3p": 4, "the rest": 1}, "shares_within_0.3_eV_of_the_conduction_band_bottom_percent": {"Mo 4d": 70, "Br 4p": 20, "Cl 3p": 7, "the rest": 3}, "shares_of_the_highest_filled_state_percent": {"Br 4p": 100}, "shares_of_the_lowest_empty_state_percent": {"Mo 4d": 74, "Br 4p": 14, "Cl 3p": 7, "the rest": 4}}, "structure": {"cell": {"a": 10.245, "b": 10.818, "c": 10.106}, "sites": [["Rb", "8b", 0.25, 0.25, 0], ["Mo", "4a", 0, 0, 0.2481], ["Br", "4a", 0, 0, 0.4989], ["Br", "8c", 0, 0.2396, 0.2492], ["Br", "8d", 0.2479, 0, 0.2517], ["Cl", "4a", 0, 0, 0.0131]], "relaxed_in": "r²SCAN+U+rVV10 (U = 2.7 eV on Mo)", "starting_structure": "a calculated one from the Alexandria database"}, "ground_state": {"method": "r²SCAN+U+rVV10", "program": "our DFT code", "energy_above_hull_meV_per_atom": 3, "magnetic_order": "antiferromagnetic"}, "notes_on_the_results": {"notes": ["Part of Mo 4d lies far down, among the s bands, which pull its lower mark down to −6.5 eV, so that isn't given as a value.", "The highest energy at which Rb 4p holds most of the states is −9.21 eV, and the next band begins 4.95 eV above that.", "The remaining notes are on the crystal's structure and ground state.", "The crystal's relaxation began in space group I4mm with 9 atoms in the primitive cell, and didn't keep that symmetry.", "The electrons with a U may settle in several states, and this is the lowest that a search found in this cell.", "The gap in r²SCAN+U+rVV10 may be too narrow, but a U on Mo or W can also open a gap in a crystal that is really a metal."]}, "run_times": {"this_property": ["Our DFT code, r²SCAN+U+rVV10 single point with density of states (18 atoms, 48 k-points, 320-point k-mesh for the density of states, spin-polarised): 3.0 min on 16 vCPUs (Intel Xeon)."]}}